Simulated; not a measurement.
{"formula": "RbWCl6", "space_group": "C2/c", "property": "refractive index and optical absorption", "method": {"name": "r²SCAN+U+rVV10 by independent particles, moved to HSE06's gap, without excitons, local fields, phonons or spin–orbit coupling", "program": "dft", "known_error": "We have no test on magnets, and in our tests on 54 other crystals with direct gaps over 1.2 eV, it missed the refractive index measured below the gap by 3% on average."}, "notes": ["In a magnet one shift for all transitions is crude, and those within an ion's own shell, which colour many such crystals, are missing. If p, d or f levels of W form a band edge, spin–orbit coupling mixes them, which can brighten a weak or forbidden transition, though not one that parity forbids, and can shrink the spread between polarisations.", "Spin–orbit coupling, which is left out, may change the gap and this spectrum.", "The onsets share the error of HSE06's gap. In our one test on a magnet of a 4d or 5d metal HSE06's gap was about 2 eV wider than the measured one, and in 44 magnetic insulators of 3d metals it missed by 0.7 eV on average.", "Coordinates of k are in the reciprocal axes of the conventional cell.", "The remaining notes are on the crystal's structure and ground state.", "The magnetic orders were compared without spin–orbit coupling, which is strong on W, and can change which is lowest.", "r²SCAN+U+rVV10 can choose the wrong magnetic order, or give one to a crystal that really has none.", "A U can give moments to a compound with one d electron that really has none, as it does the metal SrVO₃, and VO₂, whose ions really pair."], "caution": "Some of these results are doubtful; see the notes after them.", "structure": {"cell": {"a": 11.672, "b": 6.167, "c": 11.938, "beta": 101.61}, "sites": [["Rb", "4e", 0, 0.0956, 0.25], ["W", "4c", 0.25, 0.25, 0], ["Cl", "8f", 0.0783, 0.4003, 0.8962], ["Cl", "8f", 0.1475, 0.0613, 0.535], ["Cl", "8f", 0.2126, 0.4101, 0.1678]], "relaxed_in": "r²SCAN+U+rVV10 (U = 3 eV on W)", "starting_structure": "a calculated one from the Materials Project"}, "values": {"refractive_index_at_long_wavelengths": 2.12, "electronic_permittivity": 4.5, "refractive_index_at_589_nm": 2.42, "refractive_index_at_589_nm_by_polarisation": {"at 4° from c": 2.36, "along b": 2.39, "nearly perpendicular to the bc plane": 2.51}, "birefringence_at_long_wavelengths": 0.069, "birefringence_at_589_nm": 0.143, "abbe_number": null, "onset_of_direct_absorption_at_1_per_μm_eV": 1.49, "onset_above_band_gap_eV": 0.18, "onset_of_direct_absorption_at_10_per_μm_eV": 2.51, "direct_absorption_at_589_nm_per_μm": 0.43, "efficiency_of_an_ideal_solar_cell_0.5_μm_thick_by_direct_absorption_percent": 18.8}, "ground_state": {"method": "r²SCAN+U+rVV10", "program": "dft", "energy_above_hull_meV_per_atom": 0, "magnetic_order": "antiferromagnetic", "kind_of_order_is_decided_in_this_method": false}, "notes_on_the_results": {"notes": ["Every transition is moved down by 0.02 eV, which makes the least direct gap 1.33 eV, as in HSE06. That is also its band gap, to within 0.02 eV.", "The transition across r²SCAN+U+rVV10's least direct gap, at a point near k = (0.29, 0.18, −0.37), is weak: its Kane energy 2|p|²/m is 0.01 eV, as a mean over polarisations. No transition at that point up to 3.0 eV higher has a mean Kane energy of 1 eV.", "Some polarisation reaches 1 per μm at 1.33 eV, but from 1.75 to 2.11 eV none does, and only at 2.26 eV do they all. The first polarisation lies along b and the last along a, 90° apart. In between, the strongest absorption falls back to 0.16 per μm, at 1.94 eV.", "Up to 8 eV, the mean ε₂, smoothed by 0.1 eV, has peaks of 0.25 at 1.5 eV, 4.4 at 3.2 eV, 3.8 at 6.3 eV and 4.2 at 7.8 eV.", "Light of 589 nm lies above the direct gap, so the index there is the real part of a complex one, which we haven't tested and which can change fast with the wavelength. The mean index rises by 0.3705 from 656 to 486 nm, for an Abbe number of 3.8, which doesn't count, since the crystal absorbs at or near those wavelengths.", "Sunlight (AM1.5G) offers 35.5 mA/cm² above the band gap of 1.32 eV, of which a film 500 nm thick on a mirror, with no reflection at its front, absorbs 20.3. With only the radiative loss of a perfect absorber with that gap, a film's efficiency would be 18.8%.", "A weaker band lies below the main absorption, and the onset at 1 per μm may be either's.", "The remaining notes are on the crystal's structure and ground state.", "The magnetic order is undecided, since the lowest states are too close to rank with confidence.", "The gap depends on the order: in r²SCAN+U+rVV10 and on the same k-points, another state, with a net moment of 1.0 μB per formula unit, has a gap that is 0.16 eV narrower.", "The gap in r²SCAN+U+rVV10 may be too narrow, but a U on Mo or W can also open a gap in a crystal that is really a metal."]}, "run_times": {"this_property": ["HSE06 single point with band energies, 2 runs (16 atoms, 24 k-points, spin-polarised): 3.0 min (bands at 5 k-points) and 3.1 min (bands at 8 k-points) on 16 vCPUs (Intel Xeon).", "PBEsol+U single point, 2 runs (16 atoms, 9 k-points, spin-polarised): 15 to 24 s each on 4 vCPUs (Intel Xeon).", "PBEsol+U search for the lowest filling of the orbitals (16 atoms, 9 k-points, spin-polarised, light settings): 2.0 min on 4 vCPUs (Intel Xeon).", "r²SCAN+U+rVV10 single point with independent-particle optics (16 atoms, 98 k-points, 151 bands, k·p interpolation between the k-points, spin-polarised): 76 s on 16 vCPUs (Intel Xeon).", "r²SCAN+U+rVV10 single point with independent-particle optics (16 atoms, 98 k-points, 1 k-point for the optics, 35 empty bands, spin-polarised): 2.6 min on 16 vCPUs (Intel Xeon).", "Together these used 2.8 vCPU-hours."]}}